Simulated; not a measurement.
{"material": "bilayer TaTe₄I", "family": "van der Waals bilayers", "design": {"layer": "TaTe4I"}, "joint": "bilayer TaTe₄I", "method": "Two layers in vacuum, at 0 K, with their atoms and lattice relaxed in r²SCAN+rVV10 (PAW, 500 eV, and 700 eV for the lattice). They are also pressed up to 1.2 Å closer and relaxed again, and the lower minimum is kept. Stiffnesses are those between the layers' centres of mass, with each plane of atoms free to move as a whole, and that for shear is the mean of two directions. The parted layers keep the joint's lattice. Where a crystal has two unlike gaps that alternate, only one is calculated. Band gaps are found on a k-mesh, where any spin–orbit shift is r²SCAN's, and any shift to HSE06 is interpolated from a mesh that may be coarser. Energies and forces have no spin–orbit coupling or dipole correction. No other stacking, magnetic order or charge-density wave is sought.", "check_against_measurements": {"summary": "Against the shear modes of few-layer graphene, hBN and 18 stacks of chalcogenides, measured by Raman scattering or pump and probe, the mean shear stiffness was 38% off in a change between two of them, and it met the check's bar only without Bi₂Te₃ (Zhao et al., 2014), which had been set aside beforehand. It was too low in every case, and by 26 to 62% in the tellurides, among them MnBi₂Te₄ (Bartram et al., 2022), the only magnet or ternary, and one crystal's softer direction was threefold off (Froehlicher et al., 2017). Against breathing modes the normal stiffness was too low in 17 of 20 crystals, and most of its error is from Bi₂Te₃ and MnBi₂Te₄, whose measurements others contradict. The gap was 0.15 Å wider on average than 26 bulk crystals' (Crystallography Open Database), or 0.08 Å without the four whose outermost atoms are pnictogens. The work of separation missed its bar, and at 0.19 J/m² off in a change did no better than predicting none.", "properties": {"shear stiffness": {"bar": "met", "least_change_taken_as_resolved": "40%"}, "normal stiffness": {"bar": "missed, with an error in a change of 76% on all 20 crystals, against a bar of 28%, and 104% for predicting no change", "least_change_taken_as_resolved": "80%"}, "gap between the layers": {"bar": "missed, with an error in a change of 0.33 Å, against a bar of 0.15, and 0.64 for predicting no change", "least_change_taken_as_resolved": "0.35 Å"}}, "failed": {"work of separation": "an error in a change of 0.19 J/m², against a bar of 0.10 and 0.19 for predicting no change"}}, "start": "The layers began as they lie in a library's structure of the crystal, which a learned potential had relaxed. Their gap began at 2.55 Å. Once relaxed, they were pressed 1.2 Å closer and relaxed again, which led to the same energy, within 0.002 J/m².", "spins": "The calculation has no spin polarisation.", "k_mesh": [9, 7], "values": {"normal_stiffness_GPa_per_nm": 40.2, "breathing_mode_per_cm": 21.8, "breathing_mode_share_of_rigid_motion": 0.98, "shear_stiffness_GPa_per_nm": 10.4, "shear_modes_per_cm": [7.3, 13.9], "gap_between_outermost_nuclei_angstrom": 2.348, "nearest_atoms": "Te–Te", "nearest_distance_angstrom": 3.77, "work_of_separation_J_per_m2": 0.281, "rigid_pull_angstrom_and_J_per_m2": [[-0.3615, 0.0407], [-0.1815, 0.0088], [-0.0015, 0.0], [0.1785, 0.0062], [0.3585, 0.0214], [0.5385, 0.0414], [0.7185, 0.0634], [0.8985, 0.0857], [1.0785, 0.107]], "one_layer_as_it_lies_in_the_joint": {"method": "HSE06 plus r²SCAN's spin–orbit shift", "band_gap_eV": 0.81}, "bilayer": {"method": "HSE06 plus r²SCAN's spin–orbit shift", "band_gap_eV": 0.73}}, "structure_before_relaxing": {"lattice_angstrom": [[6.7723, 0.0, 0.0], [-3.3645, 8.6635, 0.0], [0.0, 0.0, 25.92]], "symbols": ["Ta", "Te", "Te", "Te", "Te", "Te", "Ta", "Te", "Te", "Te", "I", "I", "Ta", "Te", "Te", "Te", "Te", "Te", "Ta", "Te", "Te", "Te", "I", "I"], "positions_angstrom": [[3.243, 3.568, 9.409], [-1.827, 5.597, 8.316], [4.953, 3.025, 7.17], [1.557, 5.62, 10.478], [4.924, 4.109, 11.669], [1.559, 3.055, 11.683], [-0.138, 3.567, 9.43], [1.547, 4.08, 7.157], [4.932, 1.538, 10.523], [1.548, 1.515, 8.361], [-1.814, 7.918, 10.62], [1.555, 7.88, 8.219], [-1.977, 7.135, 16.49], [3.09, 0.501, 15.397], [-0.267, 6.593, 14.251], [6.474, 0.523, 17.559], [-0.295, 7.677, 18.75], [3.111, 6.622, 18.763], [1.415, 7.134, 16.511], [3.099, 7.648, 14.237], [-0.287, 5.105, 17.604], [3.101, 5.083, 15.442], [3.103, 2.822, 17.701], [-0.3, 2.784, 15.3]], "layer": [0, 0, 0, 0, 0, 0, 0, 0, 0, 0, 0, 0, 1, 1, 1, 1, 1, 1, 1, 1, 1, 1, 1, 1]}, "structure": {"lattice_angstrom": [[6.7208, -0.002, 0.0], [-3.3414, 8.5146, 0.0], [0.0, 0.0, 25.92]], "symbols": ["Ta", "Te", "Te", "Te", "Te", "Te", "Ta", "Te", "Te", "Te", "I", "I", "Ta", "Te", "Te", "Te", "Te", "Te", "Ta", "Te", "Te", "Te", "I", "I"], "positions_angstrom": [[3.225, 3.478, 9.521], [-1.807, 5.495, 8.419], [4.913, 2.905, 7.293], [1.556, 5.526, 10.593], [4.893, 4.019, 11.773], [1.558, 2.954, 11.787], [-0.13, 3.479, 9.538], [1.544, 4.028, 7.282], [4.904, 1.443, 10.632], [1.544, 1.446, 8.446], [-1.788, 7.753, 10.722], [1.562, 7.73, 8.284], [-1.971, 7.039, 16.384], [3.057, 0.558, 15.29], [-0.273, 6.496, 14.148], [6.417, 0.555, 17.475], [-0.294, 7.611, 18.628], [3.076, 6.487, 18.639], [1.394, 7.038, 16.4], [3.062, 7.562, 14.135], [-0.294, 5.023, 17.502], [3.064, 4.989, 15.329], [3.057, 2.786, 17.637], [-0.313, 2.765, 15.2]], "layer": [0, 0, 0, 0, 0, 0, 0, 0, 0, 0, 0, 0, 1, 1, 1, 1, 1, 1, 1, 1, 1, 1, 1, 1]}, "run_times": ["r²SCAN+rVV10 relaxation of the lattice in the DFT code, 2 runs (24 atoms): 588 to 1,238 s each on 16 vCPUs (AMD EPYC).", "r²SCAN+rVV10 relaxation, 3 runs (12 to 24 atoms): 40 to 372 s each on 16 vCPUs (AMD EPYC, Intel Xeon).", "r²SCAN+rVV10 single points, 15 runs (24 atoms): 82 to 1,604 s each on 16 vCPUs (AMD EPYC, Intel Xeon).", "r²SCAN+rVV10 band edges, 4 runs (12 to 24 atoms): 38 to 102 s each on 16 vCPUs (AMD EPYC, Intel Xeon).", "r²SCAN spin–orbit band edges (12 atoms): 491 s on 16 vCPUs (Intel Xeon).", "HSE06 band edges, 2 runs (12 to 24 atoms): 126 to 871 s each on 16 vCPUs (AMD EPYC).", "r²SCAN spin–orbit band edges (24 atoms): 302 s on 60 vCPUs (AMD EPYC)."]}